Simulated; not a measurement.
{"formula": "CeCuGe", "space_group": "P6_3/mmc", "property": "orbital make-up of the electronic states", "method": {"name": "r²SCAN, with Löwdin's projections of the states", "program": "our DFT code", "known_error": "In our tests on 61 crystals, our DFT code and VASP agreed within 0.05 eV on a centre and 1 point on a share nine times in ten, but another choice of orbitals often changes a share by 10 to 60% of itself, and typically moves a centre by 0.1 eV, or by 0.3 for an early metal's d and 0.7 for a metal's p."}, "notes": ["Our DFT code projects the states on free atoms' orbitals, made orthogonal by Löwdin's method, and our own script averages over energy, so counts and shares are approximate.", "A shell's centre is the mean energy of the middle 80% of its filled states, over all its element's atoms, and its marks are the means around their 10% and 90% points. Its count includes its share of the bonds, so a formally empty shell has one too.", "Energies are from the Fermi level, and states are counted down to −12 eV, or −17 for Ce 5d, Ge 4s and Ge 4p. A shell may have gaps between its marks, so its centre is a mean and needn't be a level. Weight in a distant band can pull a mark far out, and the centre too.", "Densities of states are of both spins, and are converged to about 5%, except beside narrow peaks and in dips. Those at the Fermi level are averaged over about 0.1 eV, so beside a steep edge they take in its tail.", "The rest of the states lies in shells that aren't named, such as most elements' outer s, or in no orbital, as between the atoms. Most metals' empty p shells aren't projected on, so their neighbours' counts and shares take in part of that weight.", "The d shell of Ce is wide enough to take in part of the neighbours' states, so its weight in the filled states and at the Fermi level can be too high.", "These states are calculated without spin–orbit coupling, which would split Ce 4f.", "The remaining notes are on the crystal's structure and ground state.", "r²SCAN leaves the 4f electron of trivalent Ce at the Fermi level, which can make an insulator a metal. A partly filled 4f shell has several states in r²SCAN, and a calculation can end in one that is up to 0.1 eV per atom above the lowest.", "r²SCAN can give a metal moments that are too large, or that the real one lacks, and can choose the wrong order."], "caution": "The crystal's structure or ground state is in some doubt; see the notes after the results.", "values": {"filled_shells": {"Ce 5d": {"electrons_per_atom": 2.1, "centre_eV": -2.57, "lower_mark_eV": -7.3, "upper_mark_eV": -0.7}, "Ce 4f": {"electrons_per_atom": 1.2, "centre_eV": -0.32, "lower_mark_eV": -1.5, "upper_mark_eV": -0.1}, "Cu 3d": {"electrons_per_atom": 9.7, "centre_eV": -3.33, "lower_mark_eV": -3.9, "upper_mark_eV": -2.5}, "Ge 4s": {"electrons_per_atom": 1.4, "centre_eV": -8.6, "lower_mark_eV": -9.2, "upper_mark_eV": -5.3}, "Ge 4p": {"electrons_per_atom": 3.3, "centre_eV": -2.24, "lower_mark_eV": -4.5, "upper_mark_eV": -0.7}}, "states_at_the_fermi_level_per_eV_per_atom": 0.29, "mean_states_per_eV_per_atom_in_ranges_from_the_fermi_level": {"−1.5 to 0 eV": 0.83, "−0.3 to 0 eV": 1.09, "0 to 0.3 eV": 0.61, "0 to 1.5 eV": 1.6}, "shares_at_the_fermi_level_percent": {"Ce 4f": 39, "Ce 5d": 39, "Ge 4p": 10, "Cu 3d": 5, "the rest": 6}, "states_at_the_fermi_level_per_eV_per_atom_of_its_element": {"Ce 5d": 0.34, "Ce 4f": 0.35, "Cu 3d": 0.048, "Ge 4s": 0.003, "Ge 4p": 0.09}}, "structure": {"cell": {"a": 4.264, "c": 8.068}, "sites": [["Ce", "2a", 0, 0, 0], ["Cu", "2c", "1/3", "2/3", 0.25], ["Ge", "2d", "1/3", "2/3", 0.75]], "relaxed_in": "r²SCAN", "starting_structure": "a measured one from the Crystallography Open Database"}, "ground_state": {"method": "r²SCAN", "program": "our DFT code", "energy_above_hull_meV_per_atom": 0, "magnetic_order": "ferromagnetic", "kind_of_order_is_decided_in_this_method": false}, "notes_on_the_results": {"notes": ["Within 1.5 eV of the Fermi level the density of states, per eV and atom and averaged over about 0.1 eV, is highest (5.56) at the upper end of that range. Within 1.5 eV of the Fermi level it is lowest (0.29) at −0.45 eV.", "The remaining notes are on the crystal's structure and ground state.", "Learned potentials relaxed some other structures of this formula and put them higher, and DFT didn't calculate them, so one may still be lower.", "The magnetic order is undecided, since the lowest states are too close to rank with confidence."]}, "run_times": {"this_property": ["Our DFT code, r²SCAN single point with density of states (6 atoms, 500 k-points, 2,592-point k-mesh for the density of states, spin-polarised): 30 s on 16 vCPUs (AMD EPYC)."]}}